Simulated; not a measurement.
{"formula": "TiAgZn4", "space_group": "P6/mmm", "property": "magnetic ground state among collinear orders", "method": {"name": "r²SCAN", "program": "dft", "known_error": "On metals with no moment on V to Ni or in an f shell in our tests, it told rightly whether a magnet has a net moment or is an antiferromagnet in 4 of 7, gave moments to 7 of 18 that have no magnetic order, and made weak magnets' moments several times too large. Its competing phases and elements may have used any of our builds. Put on one zero, their energies agreed within 0.13 meV per atom in nine of ten, but about one magnetic run in fifty ended in another state."}, "notes": ["The moments are spins alone, and a site's is that within a sphere whose radius is about 0.4 of its atom's shortest bond.", "The polarisation is averaged over about 0.1 eV."], "caution": "Some of these results are doubtful; see the notes after them.", "values": {"magnetic_order": "ferromagnetic", "kind_of_order_is_decided_in_this_method": false, "net_moment_μB_per_formula_unit": 0.4, "magnetisation_T": 0.052, "site_moments_μB": {"Ti": 0.3}, "spin_polarisation_at_fermi_level_percent": 4, "list_of_orders": [{"order": "spins opposed in 2/3 of the Ti–Ti pairs at 4.25 Å", "energy_meV_per_magnetic_atom": -0.1}, {"order": "no moments", "energy_meV_per_magnetic_atom": 0.0}, {"order": "parallel spins", "energy_meV_per_magnetic_atom": 0}]}, "structure": {"cell": {"a": 4.25, "c": 5.802}, "sites": [["Ti", "1a", 0, 0, 0], ["Ag", "1b", 0, 0, 0.5], ["Zn", "4h", "1/3", "2/3", 0.2381]], "relaxed_in": "r²SCAN", "starting_structure": "a calculated one from the Alexandria database"}, "ground_state": {"method": "r²SCAN", "program": "dft", "energy_above_hull_meV_per_atom": 44}, "notes_on_the_results": {"notes": ["By their coarse meshes of k-points, the list's energies can be several meV off.", "The magnetic order is undecided, since the lowest states are too close to rank with confidence. One of them has opposed spins and no net moment, and the values are for another. DFT often gives a metal weak moments that the real one lacks, so this one's may not be real.", "No state is clearly lower than this one, of those found from seven collinear starts. The list's distances and energies, per Ti, are from rougher runs with fewer k-points, on the structure relaxed from parallel spins. With the full k-points, and relaxed only where that promised a gain, the best other state lies 0.2 meV per Ti lower. That is so slight that parallel spins are shown by convention."]}}